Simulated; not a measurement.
{"material": "amorphous SiO₂/largely crystalline HfO₂ with an oxide layer of 50% Ba and 50% P", "family": "dipole layers between amorphous silica and largely crystalline hafnia", "design": {"dopant": "P", "codopant": "Ba", "share": 50}, "added_cations_1e14_per_cm2": {"Ba": 3.63, "P": 3.63}, "method": "Learned potentials made this structure. NEP89 quenched the two films, and PET-MAD relaxed them, and then, with every mass set to 25 u, melted the middle of the stack at 5000 K, held it at 3200 K for 4.5 ps, cooled it to 1400 K in 9 ps and then to 100 K, and relaxed it. r²SCAN at 500 eV (PAW, Γ point, dipole correction) then relaxed it for up to 12 steps, towards 0.12 eV/Å. Atoms tagged 0 stayed where the potentials put them, and those tagged 2 moved as one body. The undoped stacks' and crystalline oxides' values were calculated beforehand in the DFT code, with the same PAW files. A threshold shift is the vacuum step of a blank, which is the same stack with a layer of HfO₂, less this stack's. In trials with P alone, no chain of bonds joined the silica to the hafnia in 3 of 16 cells. The shift of such a cell is that of two separate faces with the oxide between them, and not of a bonded gate stack.", "check_against_measurements": "This method missed its check: for six elements, differences between mean shifts were 0.32 V off, where 0.25 was allowed and predicting no change gives 0.44. That supports a large change's direction, and not its size. The other quantities are unchecked. No measured shift was compared for Ba. No measured shift was compared for P.", "limits": "There is no silicon channel, gate metal or fixed charge, and the layer was put at the interface by hand. The potentials have no explicit long-range electrostatics. PET-MAD's energies favour large dipoles more than r²SCAN's do, so it probably exaggerates differences between layers. The slab's free faces can set its gap. The melt's height is fixed by an assumed volume for each oxide, which the added thickness mostly repeats.", "note": "This is one small glass. Its step scatters from glass to glass by 0.6 to 1.2 V, depending on the layer, so only the mean of many is a prediction. A state's shares are as the DFT code divides it among the atoms, and another division would give other shares.", "zero_of_the_shifts": "The blank only adds HfO₂ to HfO₂, which should shift nothing, yet its vacuum step lies 0.26 ± 0.05 V from that of the stack with no layer, for an unknown cause. So the zero of these shifts is unsure by about that much, and those from the blank were mostly more negative than the measured ones.", "threshold_shift_of_all_cells_V": {"mean": -0.84, "standard_error": 0.082, "cells": 128, "mean_from_the_stack_with_no_layer": -0.575}, "r2SCAN": {"vacuum_step_hafnia_less_silica_eV": -0.812, "slab_gap_eV": 3.744, "highest_filled_state_shares": {"Si": 0.0, "O": 0.96, "Hf": 0.03, "Ba": 0.0, "P": 0.0}, "lowest_empty_state_shares": {"Si": 0.0, "O": 0.41, "Hf": 0.59, "Ba": 0.0, "P": 0.0}, "threshold_shift_V": -1.029, "largest_force_left_eV_per_angstrom": 0.095, "dopants": {"Ba": {"effective_coordination_number": 6.05, "oxygen_bond_angstrom": 2.777, "share_of_its_oxygens_on_Si": 0.35, "share_of_its_oxygens_on_Hf": 0.43}, "P": {"effective_coordination_number": 3.94, "oxygen_bond_angstrom": 1.54, "share_of_its_oxygens_on_Si": 0.12, "share_of_its_oxygens_on_Hf": 0.56}}, "Si_O_Si_bridges": 47, "oxygens_on_one_Si": 3, "O_O_bonds": 0}, "structure_from_the_learned_potentials": {"cell_angstrom": [10.5, 10.5, 30.0], "elements": "Si O O O O Si Si O O O Si O Si O O Si Si O Si Si O O O O O O O Si O O Si O O O O O O O Si O Si Si O O Si O Si O O O O Si O O O O Si O O O Si O O Si O O Si O O Si Si Si O O O O Hf O O Hf Hf O O O O O Hf O O O O O Hf O O O Hf O O O O O O Hf O O Hf Hf Hf O O O O O Hf O O Hf Hf Hf O O Hf O O Hf O O O O Hf Hf O O Hf O Hf O Hf Hf O Hf Hf O O Ba O O O P P P O O O O P Ba O Ba O Ba O O O O", "tags": "1111101001001000110101010100110100111100100110101001001000011110010110111121112112111211121211222122111121221212211111122222212121221122221222221111111111111111111111", "positions_angstrom": [[6.047, 2.148, 12.154], [4.562, 8.125, 15.365], [1.881, 8.025, 11.505], [8.899, 0.704, 10.412], [6.647, 3.587, 12.63], [1.683, 9.349, 5.899], [9.115, 7.093, 9.532], [3.358, 4.165, 8.495], [4.925, 0.256, 5.657], [8.697, 8.614, 9.95], [9.61, 0.079, 6.084], [5.833, 0.377, 8.124], [3.046, 1.887, 11.502], [0.012, 7.313, 8.776], [5.95, 8.423, 5.328], [5.747, 9.278, 8.394], [8.095, 2.05, 10.03], [2.067, 3.105, 12.022], [7.364, 8.308, 6.172], [6.801, 10.108, 12.989], [2.105, 6.207, 7.743], [0.436, 5.076, 12.592], [8.967, 1.576, 5.906], [9.199, 2.784, 13.574], [4.511, 8.769, 7.448], [5.778, 8.782, 9.902], [7.072, 8.589, 7.755], [4.584, 9.181, 5.854], [8.661, 3.29, 10.964], [2.212, 0.572, 12.009], [1.116, 0.447, 8.204], [4.444, 2.131, 12.289], [8.209, 4.13, 6.596], [3.106, 8.949, 5.176], [5.454, 10.055, 12.112], [2.943, 5.644, 12.28], [8.126, 9.542, 12.31], [3.392, 9.598, 10.479], [8.014, 2.541, 6.828], [8.266, 6.064, 8.496], [9.154, 9.737, 11.041], [0.682, 6.831, 7.371], [0.907, 7.991, 6.293], [0.121, 9.682, 11.721], [4.749, 9.071, 11.09], [1.533, 2.036, 8.189], [8.332, 3.633, 12.576], [8.243, 2.182, 8.4], [1.561, 4.977, 10.168], [2.145, 10.183, 7.211], [6.48, 2.259, 6.42], [1.736, 9.693, 11.065], [10.131, 0.107, 7.641], [10.202, 5.732, 6.715], [6.833, 1.191, 13.234], [7.892, 6.78, 6.002], [8.597, 5.654, 6.946], [3.987, 2.076, 7.229], [8.492, 9.428, 5.764], [9.395, 6.457, 10.998], [1.728, 4.655, 11.755], [3.569, 6.551, 9.893], [6.554, 1.876, 10.615], [5.31, 1.259, 6.861], [0.48, 10.253, 5.205], [3.389, 2.005, 9.931], [3.064, 2.584, 8.428], [1.197, 10.29, 9.643], [4.506, 7.694, 11.973], [2.675, 5.5, 9.062], [3.135, 7.014, 11.403], [9.696, 6.118, 12.539], [1.244, 2.414, 16.314], [4.945, 4.759, 16.0], [1.94, 9.286, 23.01], [7.141, 9.921, 21.123], [9.053, 6.037, 20.472], [8.876, 7.551, 15.883], [8.938, 9.286, 23.008], [5.243, 9.358, 20.184], [1.696, 7.646, 20.79], [3.69, 8.96, 24.823], [8.905, 6.47, 18.562], [6.914, 4.521, 17.667], [10.083, 7.912, 20.704], [1.936, 1.313, 22.808], [8.97, 9.755, 20.268], [8.713, 1.254, 19.541], [6.466, 7.776, 19.414], [5.439, 4.034, 23.009], [5.555, 3.956, 19.826], [8.94, 4.038, 23.012], [5.335, 6.054, 20.309], [3.635, 5.174, 21.194], [3.689, 1.267, 24.763], [0.188, 6.519, 24.773], [3.691, 10.399, 23.292], [4.472, 9.75, 18.418], [7.19, 6.518, 24.768], [1.94, 4.038, 23.007], [8.812, 9.306, 18.42], [7.219, 2.642, 21.17], [3.844, 0.147, 21.199], [5.149, 2.344, 21.004], [0.192, 3.708, 24.822], [7.187, 5.653, 21.15], [5.439, 7.813, 24.399], [0.188, 10.401, 23.293], [5.184, 0.894, 17.428], [7.188, 3.708, 24.824], [6.511, 6.594, 16.502], [0.188, 8.961, 24.822], [8.937, 1.314, 22.812], [0.278, 5.221, 21.216], [1.984, 4.294, 20.286], [0.726, 6.753, 15.744], [3.201, 2.61, 20.548], [9.276, 2.4, 20.982], [7.742, 7.86, 17.68], [8.938, 7.814, 24.399], [8.94, 6.565, 22.814], [3.691, 6.518, 24.771], [5.439, 2.562, 24.398], [5.437, 1.313, 22.812], [0.189, 1.268, 24.765], [1.947, 0.873, 20.499], [7.187, 8.959, 24.823], [1.864, 9.34, 19.887], [5.437, 6.561, 22.815], [0.042, 0.248, 21.204], [8.939, 2.562, 24.398], [1.938, 7.815, 24.402], [6.824, 1.908, 17.291], [0.747, 2.69, 20.68], [0.19, 5.153, 23.299], [5.44, 9.284, 23.006], [3.69, 5.151, 23.297], [7.19, 1.267, 24.769], [7.169, 2.924, 18.984], [7.19, 5.15, 23.297], [1.938, 6.565, 22.818], [1.939, 2.563, 24.394], [7.19, 10.401, 23.295], [3.689, 3.709, 24.822], [8.397, 5.249, 12.991], [9.976, 4.708, 16.951], [1.741, 1.226, 18.502], [4.836, 5.922, 18.257], [8.923, 3.972, 19.61], [5.527, 9.274, 15.492], [5.754, 5.38, 17.111], [2.125, 2.383, 17.553], [6.551, 9.146, 14.276], [5.694, 1.256, 19.469], [3.63, 2.185, 17.247], [4.066, 7.766, 20.603], [10.22, 7.744, 15.147], [2.802, 7.85, 17.434], [4.818, 0.135, 15.484], [0.429, 1.065, 14.129], [9.909, 7.309, 13.607], [5.709, 6.032, 13.952], [1.899, 3.761, 18.277], [0.207, 9.166, 15.105], [6.444, 9.34, 16.729], [1.821, 6.289, 19.405]]}, "structure_after_r2SCAN": {"cell_angstrom": [10.5, 10.5, 30.0], "elements": "Si O O O O Si Si O O O Si O Si O O Si Si O Si Si O O O O O O O Si O O Si O O O O O O O Si O Si Si O O Si O Si O O O O Si O O O O Si O O O Si O O Si O O Si O O Si Si Si O O O O Hf O O Hf Hf O O O O O Hf O O O O O Hf O O O Hf O O O O O O Hf O O Hf Hf Hf O O O O O Hf O O Hf Hf Hf O O Hf O O Hf O O O O Hf Hf O O Hf O Hf O Hf Hf O Hf Hf O O Ba O O O P P P O O O O P Ba O Ba O Ba O O O O", "tags": "1111101001001000110101010100110100111100100110101001001000011110010110111121112112111211121211222122111121221212211111122222212121221122221222221111111111111111111111", "positions_angstrom": [[6.03, 2.024, 12.171], [4.361, 7.751, 15.083], [1.845, 8.017, 11.473], [8.889, 0.634, 10.356], [6.649, 3.458, 12.625], [1.683, 9.349, 5.899], [9.116, 7.059, 9.527], [3.358, 4.165, 8.495], [4.925, 0.256, 5.657], [8.658, 8.55, 9.979], [9.61, 0.079, 6.084], [5.833, 0.377, 8.124], [3.037, 1.848, 11.486], [0.012, 7.313, 8.776], [5.95, 8.423, 5.328], [5.747, 9.278, 8.394], [8.091, 1.993, 10.03], [2.082, 3.085, 11.951], [7.364, 8.308, 6.172], [6.734, 10.0, 12.957], [2.105, 6.207, 7.743], [0.395, 4.976, 12.546], [8.967, 1.576, 5.906], [9.14, 2.718, 13.668], [4.511, 8.769, 7.448], [5.747, 8.711, 9.87], [7.072, 8.589, 7.755], [4.584, 9.181, 5.854], [8.688, 3.187, 10.998], [2.192, 0.532, 11.981], [1.116, 0.447, 8.204], [4.43, 2.073, 12.282], [8.209, 4.13, 6.596], [3.106, 8.949, 5.176], [5.464, 10.078, 11.97], [2.896, 5.635, 12.259], [8.13, 9.539, 12.331], [3.359, 9.572, 10.418], [8.014, 2.541, 6.828], [8.266, 6.064, 8.496], [9.128, 9.693, 11.032], [0.682, 6.831, 7.371], [0.907, 7.991, 6.293], [0.1, 9.649, 11.695], [4.71, 9.048, 11.037], [1.533, 2.036, 8.189], [8.323, 3.528, 12.6], [8.243, 2.182, 8.4], [1.539, 4.982, 10.138], [2.145, 10.183, 7.211], [6.48, 2.259, 6.42], [1.721, 9.676, 11.035], [10.131, 0.107, 7.641], [10.202, 5.732, 6.715], [6.762, 1.068, 13.302], [7.892, 6.78, 6.002], [8.597, 5.654, 6.946], [3.987, 2.076, 7.229], [8.492, 9.428, 5.764], [9.371, 6.344, 10.942], [1.707, 4.62, 11.719], [3.57, 6.534, 9.901], [6.563, 1.793, 10.629], [5.31, 1.259, 6.861], [0.48, 10.253, 5.205], [3.402, 1.967, 9.91], [3.064, 2.584, 8.428], [1.16, 10.273, 9.628], [4.454, 7.71, 11.957], [2.675, 5.5, 9.062], [3.096, 7.009, 11.397], [9.659, 6.012, 12.48], [0.974, 2.06, 16.046], [4.754, 4.406, 15.655], [1.636, 8.885, 22.699], [6.835, 9.536, 20.827], [8.754, 5.63, 20.137], [8.678, 7.452, 15.638], [8.634, 8.885, 22.697], [4.942, 8.959, 19.885], [1.385, 7.252, 20.499], [3.386, 8.559, 24.511], [8.631, 6.076, 18.226], [6.67, 4.122, 17.363], [9.773, 7.509, 20.398], [1.632, 0.912, 22.497], [8.677, 9.359, 20.0], [8.404, 0.863, 19.271], [6.21, 7.419, 19.111], [5.135, 3.633, 22.697], [5.246, 3.57, 19.498], [8.636, 3.637, 22.7], [5.043, 5.649, 19.978], [3.349, 4.781, 20.889], [3.385, 0.866, 24.451], [-0.116, 6.118, 24.462], [3.387, 9.998, 22.981], [4.165, 9.378, 18.13], [6.885, 6.117, 24.457], [1.636, 3.637, 22.696], [8.576, 8.938, 18.15], [6.914, 2.287, 20.872], [3.544, -0.249, 20.891], [4.853, 1.964, 20.708], [-0.112, 3.307, 24.51], [6.888, 5.272, 20.825], [5.135, 7.412, 24.087], [-0.116, 10.0, 22.982], [4.9, 0.519, 17.15], [6.884, 3.307, 24.512], [6.364, 6.195, 16.186], [-0.116, 8.56, 24.51], [8.633, 0.913, 22.5], [-0.029, 4.832, 20.904], [1.687, 3.905, 20.0], [0.401, 6.279, 15.595], [2.907, 2.222, 20.245], [8.978, 2.016, 20.688], [7.49, 7.51, 17.423], [8.634, 7.413, 24.088], [8.636, 6.164, 22.503], [3.386, 6.117, 24.459], [5.134, 2.161, 24.087], [5.133, 0.912, 22.501], [-0.115, 0.867, 24.454], [1.654, 0.477, 20.2], [6.883, 8.558, 24.512], [1.569, 8.936, 19.584], [5.133, 6.16, 22.504], [-0.245, -0.155, 20.901], [8.635, 2.162, 24.086], [1.634, 7.414, 24.091], [6.551, 1.504, 16.988], [0.447, 2.3, 20.378], [-0.115, 4.752, 22.988], [5.136, 8.883, 22.695], [3.386, 4.75, 22.986], [6.886, 0.866, 24.458], [6.877, 2.533, 18.683], [6.886, 4.749, 22.985], [1.634, 6.164, 22.506], [1.635, 2.162, 24.083], [6.886, 10.0, 22.984], [3.385, 3.308, 24.511], [8.371, 5.152, 12.956], [9.611, 4.195, 16.563], [1.459, 0.846, 18.204], [4.625, 5.566, 17.91], [8.632, 3.577, 19.303], [5.271, 8.931, 15.237], [5.544, 5.005, 16.784], [1.857, 2.017, 17.281], [6.36, 8.875, 14.061], [5.399, 0.885, 19.169], [3.353, 1.822, 16.957], [3.788, 7.366, 20.282], [10.099, 7.466, 15.066], [2.435, 7.545, 17.15], [4.529, -0.233, 15.192], [0.152, 0.66, 14.059], [9.879, 7.26, 13.468], [5.589, 5.778, 13.702], [1.622, 3.38, 18.006], [0.34, 8.775, 15.217], [6.157, 9.005, 16.492], [1.55, 5.912, 19.12]]}, "run_times": ["melt and quench of 2 cells with the learned potential PET-MAD, 64 runs (166 atoms): 2,567 to 7,205 s each on 4 vCPUs (AMD EPYC, Intel Xeon).", "r²SCAN relaxation, 128 runs (166 atoms): 124 to 1,775 s each on 16 vCPUs (AMD EPYC, Intel Xeon).", "HSE06 single point, 4 runs (166 atoms): 391 to 830 s each on 16 vCPUs (AMD EPYC)."]}